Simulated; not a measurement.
{"formula": "KVF4", "space_group": "Pna2_1", "property": "electric field gradients and quadrupole couplings", "method": {"name": "r²SCAN+U (U = 1 eV on V)", "program": "dft", "known_error": "In our tests on 74 crystals, none a known magnet or with a U, 83 quadrupole couplings lay typically 10% from the measured ones, but small ones can be far off, and in four salts with nearly degenerate d orbitals Fe's Mössbauer splittings were mostly 1.6 to 3 times too large."}, "notes": ["The gradients are for atoms at rest. Vzz is the tensor's principal value of largest size. A coupling is the size of eQVzz/h, for the isotope's tabulated quadrupole moment Q (Stone, IAEA, INDC(NDS)-0833, 2021). A site's number counts its element's sites in the structure's order.", "The gradients are those of the magnetic state, whose order, uneven filling of the orbitals or slight distortion can give a site a gradient or an asymmetry that the structure's symmetry forbids. Where it makes a site's atoms differ, the largest is given. An NQR line leaves out the hyperfine field of that order, which would split it.", "The remaining notes are on the crystal's structure and ground state.", "In our tests on five chlorides and bromides, the gap in r²SCAN with a U was up to 1.5 eV too narrow. We have tested no fluoride, whose gap may be several eV too narrow.", "r²SCAN+U can choose the wrong magnetic order, or give one to a crystal that really has none.", "With a U, an order of the d orbitals can distort a crystal far more than it really does."], "caution": "Some of these results are doubtful; see the notes after them.", "structure": {"cell": {"a": 12.224, "b": 7.774, "c": 7.598}, "sites": [["K", "4a", 0.0123, 0.1237, 0], ["K", "4a", 0.0285, 0.625, 0.0012], ["V", "4a", 0.2478, 0.3741, 0.2515], ["V", "4a", 0.2478, 0.3742, 0.7499], ["F", "4a", 0.0961, 0.3633, 0.2057], ["F", "4a", 0.0964, 0.3643, 0.7986], ["F", "4a", 0.1008, 0.8858, 0.7988], ["F", "4a", 0.1015, 0.8851, 0.1995], ["F", "4a", 0.2111, 0.4181, 0.5058], ["F", "4a", 0.2172, 0.8303, 0.4954], ["F", "4a", 0.2456, 0.6189, 0.2022], ["F", "4a", 0.2458, 0.6292, 0.7994]], "relaxed_in": "r²SCAN+U (U = 1 eV on V)", "starting_structure": "a calculated one from the Materials Project"}, "values": {"sites": {"K1": {"Vzz_1e21_V_per_m2": -2.11, "asymmetry": 0.4, "isotope": "39K", "quadrupole_coupling_size_MHz": 3.08, "highest_NQR_line_MHz": 1.58}, "K2": {"Vzz_1e21_V_per_m2": -1.48, "asymmetry": 0.82, "isotope": "39K", "quadrupole_coupling_size_MHz": 2.15, "highest_NQR_line_MHz": 1.19}, "V1": {"Vzz_1e21_V_per_m2": -7.16, "asymmetry": 0.95, "Vzz_axis": "towards a neighbouring F", "isotope": "51V", "quadrupole_coupling_size_MHz": 9.01, "highest_NQR_line_MHz": 1.74}, "V2": {"Vzz_1e21_V_per_m2": -7.12, "asymmetry": 0.96, "Vzz_axis": "towards a neighbouring F", "isotope": "51V", "quadrupole_coupling_size_MHz": 8.95, "highest_NQR_line_MHz": 1.73}, "F1": {"Vzz_1e21_V_per_m2": 5.5, "asymmetry": 0.69}, "F2": {"Vzz_1e21_V_per_m2": 5.54, "asymmetry": 0.7}, "F3": {"Vzz_1e21_V_per_m2": 5.62, "asymmetry": 0.63}, "F4": {"Vzz_1e21_V_per_m2": 5.52, "asymmetry": 0.76}, "F5": {"Vzz_1e21_V_per_m2": 9.36, "asymmetry": 0.34}, "F6": {"Vzz_1e21_V_per_m2": 9.38, "asymmetry": 0.35}, "F7": {"Vzz_1e21_V_per_m2": 10.3, "asymmetry": 0.21}, "F8": {"Vzz_1e21_V_per_m2": 10.3, "asymmetry": 0.2}}}, "ground_state": {"method": "r²SCAN+U", "program": "dft", "energy_above_hull_meV_per_atom": 0, "magnetic_order": "antiferromagnetic", "kind_of_order_is_decided_in_this_method": false}, "notes_on_the_results": {"notes": ["By Löwdin's projections, V1's d orbitals hold 3.08 electrons, and dxy + dx²−y² − (dxz + dyz)/2 − dz² is −0.72, with z along the axis of Vzz; V2's d orbitals hold 3.08 electrons, and dxy + dx²−y² − (dxz + dyz)/2 − dz² is −0.72, with z along the axis of Vzz. These counts move charge from anions to cations, so they compare only between sites with like neighbours, and to about 0.03 electron. A positive imbalance makes Vzz more positive, but uneven p orbitals, which aren't counted, often outweigh it.", "Where the asymmetry is near 1, Vzz's sign and axis say little.", "The remaining notes are on the crystal's structure and ground state.", "The crystal's structure is within 0.1 Å of space group Pnma.", "The crystal's relaxation began in space group Pnma with 48 atoms in the primitive cell, and didn't keep that symmetry.", "The magnetic order is undecided, since the lowest states are too close to rank with confidence.", "The electrons with a U may settle in several states, and this is the lowest that a search found in this cell."]}, "run_times": {"this_property": ["r²SCAN+U single point with electric field gradients (48 atoms, 75 k-points, spin-polarised): 4.0 min on 16 vCPUs (AMD EPYC).", "r²SCAN+U single point (48 atoms, 75 k-points, spin-polarised): 4.6 min on 16 vCPUs (AMD EPYC).", "Together these used 2.3 vCPU-hours."]}}